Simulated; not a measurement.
{"formula": "Ba3MgNp2O9", "space_group": "C2", "property": "Mössbauer parameters", "of": {"nucleus": "237Np"}, "method": {"name": "r²SCAN", "program": "dft", "known_error": "In our tests its isomer shifts missed 6 measured ones by 6 mm/s on average, of a range of 92."}, "notes": ["The parameters are for atoms at rest. They are calculated with harder PAW data than usual. Velocities are for the γ ray of 59.54 keV. They are calculated without the U, on the structure and in the magnetic order that r²SCAN+U gave. The coupling is eQVzz, for the ground level's tabulated quadrupole moment Q of +3886 mb (Stone, IAEA, INDC(NDS)-0833, 2021).", "The isomer shift is against NpAl₂, from the density at the nucleus by a straight line that is fitted to the measured shifts of 6 sites. So few sites, of which only one is in a metal, make the known error itself unsure. The one of Np(VI) was missed by 16 mm/s when it was left out of the fit. We haven't compared this nucleus's calculated couplings with measured ones.", "Spin–orbit coupling is left out, which can move the gradients at and beside Np. In our tests it moved some heavy elements' by next to nothing, and Bi's in Bi₂Se₃ by over half.", "The gradients are those of the magnetic state, whose order, uneven filling of the orbitals or slight distortion can give a site a gradient or an asymmetry that the structure's symmetry forbids.", "The remaining notes are on the crystal's structure and ground state.", "The ground state's moments on neptunium are the spins alone, without the orbital moments that spin–orbit coupling brings. The real moments on neptunium, and their order, may be quite different, or they may vanish.", "With spin–orbit coupling a gap in r²SCAN+U is usually too narrow, so it needn't be nearer the real one than the gap without.", "r²SCAN+U can choose the wrong magnetic order, or give one to a crystal that really has none."], "caution": "The crystal's structure or ground state is in some doubt; see the notes after the results.", "values": {"sites": {"Np": {"isomer_shift_mm_per_s": -39, "quadrupole_coupling_mm_per_s": null}}}, "structure": {"cell": {"a": 10.405, "b": 6.033, "c": 7.409, "beta": 90.03}, "sites": [["Ba", "2a", 0, 0, 0], ["Ba", "4c", 0.1677, 0.5037, 0.3467], ["Mg", "2b", 0, 0.0034, 0.5], ["Np", "4c", 0.1664, 0.5008, 0.8225], ["O", "2a", 0, 0.4774, 0], ["O", "4c", 0.0827, 0.7662, 0.6728], ["O", "4c", 0.085, 0.2655, 0.6591], ["O", "4c", 0.167, 0.0138, 0.3335], ["O", "4c", 0.2486, 0.7263, 0.0113]], "relaxed_in": "r²SCAN+U (U = 1 eV on Np)", "starting_structure": "a calculated one from the Alexandria database"}, "ground_state": {"method": "r²SCAN+U", "program": "dft", "energy_above_hull_meV_per_atom": 37, "magnetic_order": "antiferromagnetic"}, "notes_on_the_results": {"notes": ["At Np the calculation gives a quadrupole coupling eQVzz of +16.32 mm/s, from Vzz = +8.34 at 43° to its shortest bond (to O) and η = 0.74, with Vzz in 10²¹ V/m².", "No quadrupole coupling is given as a value, since the f shell may be partly filled, and this calculation can't be relied on for which of its orbitals are filled.", "No hyperfine field is given, since at Np it usually comes mostly from the 5f electrons' orbital moment, which needs spin–orbit coupling.", "The remaining notes are on the crystal's structure and ground state.", "The crystal's relaxation began in space group P-3m1 with 15 atoms in the primitive cell, and didn't keep that symmetry.", "The electrons with a U may settle in several states, and this is the lowest that a search found in this cell. An order of f orbitals can distort a crystal far more here than it really does."]}, "run_times": {"this_property": ["r²SCAN single point, 2 runs (30 atoms, spin-polarised): 66 s (18 k-points) and 4.9 min (72 k-points) on 16 vCPUs (Intel Xeon).", "r²SCAN single point with electric field gradients (30 atoms, 72 k-points, spin-polarised, 800 eV cutoff): 4.5 min on 16 vCPUs (Intel Xeon).", "Together these used 2.8 vCPU-hours."]}}